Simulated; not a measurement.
{"formula": "Ge3As2Te6", "space_group": "R-3m", "property": "Seebeck coefficient against doping and temperature", "of": {"carriers": "holes"}, "method": {"name": "Boltzmann equation at a constant relaxation time, on HSE06's bands with spin–orbit coupling, as our own script fitted them to its levels and r²SCAN's", "program": "The DFT code and BoltzTraP2 26.3.1", "known_error": "In our tests on five undoped semimetals at 300 K, it had the wrong sign in two, and missed the measured coefficients by 8 to 79 μV/K, while it gave another, Fe₂VAl, a false gap of about 1 eV. In later tests with the DFT code on ScAs and WSi₂, whose bands overlap by over 1 eV, it had the right signs, and missed their small coefficients by up to 7 μV/K. In our tests on 16 doped crystals with gaps under 1 eV in r²SCAN, it missed 66 measured coefficients by 20 μV/K in the median, and nine in ten by under 70."}, "notes": ["BoltzTraP2 interpolated the bands from 460 k-points that symmetry leaves distinct, and misses further points near the edges by about 15 meV.", "The undoped values hang on the gap, and the coefficient above all on the assumption that electrons and holes have the same relaxation time. At 300 K they hold only for a perfect crystal, since a real one's defects can outnumber so few carriers.", "Each mass is that of one parabolic band with as many holes and the same conductivity or Seebeck coefficient. Those are of the holes alone, and count the undoped crystal's own among them.", "The values without an axis are for grains of all orientations side by side.", "While one sign of carrier conducts, the coefficient depends on how the relaxation time changes with energy, and not on its length. The second set of values has scattering in proportion to the density of states, which in doped crystals missed measurements by more, nearly always falling short, and sometimes had the wrong sign.", "Doping only moves the Fermi level in the static crystal's bands, which is crude at 10²¹ per cm³. Phonon drag and polarons are left out, and whether the crystal can be so doped or so heated isn't calculated.", "The remaining notes are on the crystal's structure and ground state.", "The ground state's two gaps alone don't show whether spin–orbit coupling has inverted the bands.", "With spin–orbit coupling a gap in r²SCAN+rVV10 is usually too narrow, unless the bands are inverted, so it needn't be nearer the real one than the gap without."], "caution": "Some of these results are doubtful; see the notes after them.", "structure": {"cell": {"a": 4.131, "c": 60.533}, "sites": [["Ge", "3a", 0, 0, 0], ["Ge", "6c", 0, 0, 0.2755], ["As", "6c", 0, 0, 0.4498], ["Te", "6c", 0, 0, 0.0859], ["Te", "6c", 0, 0, 0.1916], ["Te", "6c", 0, 0, 0.362]], "relaxed_in": "r²SCAN+rVV10", "starting_structure": "a calculated one from the Materials Project"}, "values": {"seebeck_coefficient_microvolt_per_K": null}, "ground_state": {"method": "r²SCAN+rVV10", "program": "dft", "energy_above_hull_meV_per_atom": 33, "magnetic_order": "none"}, "notes_on_the_results": {"notes": ["The interpolation misses further points near the edges by about 15 meV, which is more than our check allows. So the figures are only a guide, and aren't counted as this crystal's values.", "The bands are r²SCAN's, corrected by a fit to HSE06's own levels at 46 k-points. Near the edges the fit misses a point that is left out of it by about 15 meV, on average.", "The bands have a gap of 0.37 eV, against a gap of 0.08 eV in r²SCAN with spin–orbit coupling. HSE06 was made self-consistent on a thin k-mesh, which can widen a narrow gap by about 0.05 eV.", "Within 0.3 eV of their top, the valence bands have maxima at the zone-boundary point k = (0, 0, 1.5) (one valley), at a point near k = (0.15, 0, 0.87) (6 valleys, 0.05 eV lower) and at a point near k = (0.15, 0.14, 0.06) (6 valleys, 0.16 eV lower). Here k is in the reciprocal axes of the conventional cell. Near the conduction band's bottom the fit misses one of HSE06's own levels by 28 meV. Valleys with a barrier of under 15 meV between them count as one.", "The undoped crystal's own electrons and holes change the coefficient by 10 μV/K or more up to 10¹⁹ per cm³ at 600 K and up to 10²⁰ at 900 K, and the second set's often at heavier doping and lower temperature too. Those values hang on the gap, and on giving electrons and holes the same relaxation time.", "The highest power factor is sought among the dopings of 10¹⁷ to 10²¹ per cm³ that give the coefficient the carriers' own sign, and leave the Fermi level within 0.5 eV of the gap. At 300 K its coefficient is under 100 μV/K in size, so the carriers' own conduction of heat would leave a poor thermoelectric.", "The remaining notes are on the crystal's structure and ground state.", "In r²SCAN+rVV10, a gap as narrow as this crystal's is often half the real one, or less."]}, "run_times": {"this_property": ["r²SCAN single point, 2 runs (11 atoms): 6 s (49 k-points) and 14 s (169 k-points) on 4 vCPUs (AMD EPYC).", "r²SCAN single point with band energies, 4 runs (11 atoms, 100 k-points): from 15 s (bands at 15 k-points) to 29 s (bands at 49 k-points) on 4 vCPUs (AMD EPYC), summing to 75 s.", "r²SCAN single point with band energies (11 atoms, 100 k-points, bands at 58 k-points): 8 s on 16 vCPUs (AMD EPYC).", "r²SCAN+SOC single point with band energies, 10 runs (11 atoms, 100 k-points): from 48 s (bands at 4 k-points) to 3.1 min (bands at 71 k-points) on 16 vCPUs, summing to 22 min.", "Gaussian-process model of a hybrid's correction to the bands, 4 runs: 2 to 3 s each on 4 vCPUs (AMD EPYC), summing to 10 s.", "HSE06+SOC single point with band energies, 4 runs (11 atoms, 16 k-points, light settings): from 7.4 min (bands at 9 k-points) to 8.4 min (bands at 12 k-points) on 32 vCPUs (AMD EPYC), summing to 32 min.", "BoltzTraP2, band interpolation and Boltzmann transport (11 atoms, 12 bands, 460 irreducible k-points): 18 s on 4 vCPUs (AMD EPYC).", "BoltzTraP2, band interpolation and search for valleys (11 atoms, 12 bands, 460 irreducible k-points): 18 s on 4 vCPUs (AMD EPYC).", "Together these used 23 vCPU-hours."]}}